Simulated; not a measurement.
{"formula": "Ba2BiVO6", "space_group": "Cmc2_1", "property": "Seebeck coefficient against doping and temperature", "of": {"carriers": "electrons"}, "method": {"name": "Boltzmann equation at a constant relaxation time, on HSE06's bands with spin–orbit coupling, as our own script fitted them to its levels and r²SCAN's", "program": "The DFT code and BoltzTraP2 26.3.1", "known_error": "In our only tests with gaps over 1 eV in r²SCAN, on three oxides and TiCoSb, whose gaps reach 2.2 eV, it fell short of all 14 measured coefficients, typically by a third."}, "notes": ["BoltzTraP2 interpolated the bands from 233 k-points that symmetry leaves distinct, and misses further points near the edges by about 1 meV.", "Each mass is that of one parabolic band with as many electrons and the same conductivity or Seebeck coefficient.", "While one sign of carrier conducts, the coefficient depends on how the relaxation time changes with energy, and not on its length. The second set of values has scattering in proportion to the density of states, which in doped crystals missed measurements by more, nearly always falling short, and sometimes had the wrong sign.", "The highest power factor is sought among the dopings of 10¹⁷ to 10²¹ per cm³ that give the coefficient the carriers' own sign, and leave the Fermi level within 0.5 eV of the gap.", "Doping only moves the Fermi level in the static crystal's bands, which is crude at 10²¹ per cm³. Phonon drag and polarons are left out, and whether the crystal can be so doped or so heated isn't calculated.", "The remaining notes are on the crystal's structure and ground state.", "With spin–orbit coupling a gap in r²SCAN is usually too narrow, so it needn't be nearer the real one than the gap without."], "caution": "Some of these results are doubtful; see the notes after them.", "values": {"net_doping_per_cm3": [1e+18, 1e+19, 1e+20, 1e+21], "seebeck_coefficient_microvolt_per_K": {"300 K": [-594, -396, -202, -30], "600 K": [-651, -453, -254, -59], "900 K": [-678, -480, -281, -77]}, "seebeck_coefficient_with_scattering_by_density_of_states_microvolt_per_K": {"300 K": [-552, -356, -181, -33], "600 K": [-642, -444, -250, -72], "900 K": [-680, -482, -284, -90]}, "seebeck_coefficient_by_axis_microvolt_per_K": {"a": {"300 K": [-587, -389, -195, 7], "600 K": [-631, -432, -232, -5], "900 K": [-647, -448, -247, -23]}, "b": {"300 K": [-569, -371, -176, 11], "600 K": [-617, -419, -219, 0], "900 K": [-637, -439, -238, -18]}, "c": {"300 K": [-598, -400, -205, -35], "600 K": [-657, -459, -260, -66], "900 K": [-685, -486, -287, -84]}}, "conductivity_over_relaxation_time_1e18_per_ohm_m_s": {"300 K": [0.025, 0.25, 2.5, 19], "600 K": [0.023, 0.23, 2.2, 18], "900 K": [0.021, 0.21, 2.0, 17]}, "conductivity_over_relaxation_time_by_axis_1e18_per_ohm_m_s": {"a": {"300 K": [0.0079, 0.079, 0.77, 4.2], "600 K": [0.0065, 0.065, 0.63, 3.5], "900 K": [0.0053, 0.052, 0.5, 2.9]}, "b": {"300 K": [0.0078, 0.077, 0.71, 3.0], "600 K": [0.0056, 0.056, 0.52, 2.5], "900 K": [0.0043, 0.043, 0.4, 2.1]}, "c": {"300 K": [0.059, 0.59, 5.9, 51], "600 K": [0.056, 0.56, 5.6, 49], "900 K": [0.053, 0.53, 5.2, 46]}}, "fermi_level_above_the_conduction_band_bottom_eV": {"300 K": [-0.11, -0.05, 0.02, 0.18], "600 K": [-0.28, -0.16, -0.03, 0.18], "900 K": [-0.46, -0.28, -0.09, 0.17]}, "conductivity_mass_in_electron_masses": {"300 K": [1.1, 1.1, 1.1, 1.4], "600 K": [1.2, 1.2, 1.3, 1.5], "900 K": [1.4, 1.4, 1.4, 1.7]}, "seebeck_mass_in_electron_masses": {"300 K": [2.2, 2.2, 2.1, 0.99], "600 K": [1.7, 1.7, 1.6, 1.0], "900 K": [1.4, 1.4, 1.3, 0.89]}, "highest_power_factor_over_relaxation_time_1e10_W_per_m_K2_s": {"300 K": 10, "600 K": 17, "900 K": 20}, "doping_at_that_power_factor_per_cm3": {"300 K": 2e+20, "600 K": 2e+20, "900 K": 3e+20}, "seebeck_coefficient_at_that_power_factor_microvolt_per_K": {"300 K": -167, "600 K": -182, "900 K": -187}, "gap_of_these_bands_eV": 3.75}, "structure": {"cell": {"a": 10.048, "b": 12.805, "c": 5.86}, "sites": [["Ba", "8b", 0.1977, 0.1117, 0], ["Bi", "4a", 0, 0.4232, 0.0227], ["V", "4a", 0, 0.1873, 0.4526], ["O", "4a", 0, 0.062, 0.3463], ["O", "4a", 0, 0.1909, 0.7442], ["O", "8b", 0.1338, 0.4943, 0.7621], ["O", "8b", 0.139, 0.2454, 0.3405]], "relaxed_in": "r²SCAN", "starting_structure": "a calculated one from the Open Quantum Materials Database"}, "ground_state": {"method": "r²SCAN", "program": "dft", "energy_above_hull_meV_per_atom": 44, "magnetic_order": "none"}, "notes_on_the_results": {"notes": ["The bands are r²SCAN's, corrected by a fit to HSE06's own levels at 36 k-points. Near the edges the fit misses a point that is left out of it by about 3 meV, on average.", "The bands have a gap of 3.75 eV, against a gap of 3.04 eV in r²SCAN with spin–orbit coupling.", "Within 0.3 eV of their bottom, the conduction bands have minima at a point near k = (0.71, 0, 0) (2 valleys, in one spin–orbit branch) and at the zone-boundary point k = (0, 1, 0) (one valley, in one spin–orbit branch, 0.01 eV higher). Here k is in the reciprocal axes of the conventional cell. Valleys with a barrier of under 15 meV between them count as one. Where the coupling parts the spins, a valley that is named for a point may lie beside it.", "The values without an axis are for grains of all orientations side by side. It can conduct under 5% as well along b as it does at best, so the coefficient there is of little use.", "The remaining notes are on the crystal's structure and ground state.", "Without spin–orbit coupling, a wide gap in r²SCAN of an oxide of Bi is typically within about 10% of the measured edge of absorption."]}, "run_times": {"this_property": ["r²SCAN+SOC single point with band energies, 7 runs (20 atoms, 32 k-points): from 14 s (bands at 6 k-points) to 2.4 min (bands at 55 k-points) on 16 vCPUs, summing to 6.8 min.", "Gaussian-process model of a hybrid's correction to the bands, 3 runs: 2 to 3 s each on 4 vCPUs (AMD EPYC), summing to 8 s.", "HSE06+SOC single point with band energies, 3 runs (20 atoms, 12 k-points, light settings): from 3.0 min to 4.5 min (both of those: bands at 9 k-points) on 32 vCPUs (Intel Xeon), summing to 12 min.", "BoltzTraP2, band interpolation and Boltzmann transport (20 atoms, 22 bands, 233 irreducible k-points): 8 s on 4 vCPUs (AMD EPYC).", "BoltzTraP2, band interpolation and search for valleys (20 atoms, 22 bands, 233 irreducible k-points): 3 s on 4 vCPUs (AMD EPYC).", "Together these used 8.2 vCPU-hours."]}}